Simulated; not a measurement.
{"subject": "A step of wet etching: the P–O bond of PO(OH)₂–OSi(OH)₃, attacked in water by HF, with 3 further water molecules", "context": "The cluster is a free molecule that stands for one site of phosphosilicate glass, with no lattice to hold it. The etchant is met in dilute HF. Clusters and etchants are crossed systematically, so this needn't be a workable etch, and one step's rate isn't a film's etch rate.", "cluster_smiles": "O=[P:1](O)(O)[O:2][Si](O)(O)O", "etchant_smiles": "[FH:3]", "numbered_atoms": "1 is the centre, 2 leaves it, and 3 or an atom like it attacks. Protons on N, O, S and halogens are free to move, so the names are of the starting forms.", "total_charge": 0, "method": {"search": "A learned potential (OrbMol-v2), with a correction for the solvent that we fitted to DFT, searched at random for the complexes, intermediates and saddles, with protons passing directly or by way of the other molecules. It kept only paths on which the named etchant breaks the named bond, though a water may bind the centre too, and which leave the cluster's other bonds whole. So an attack by another of the molecules, on another bond or on a capping group may be faster. Most of that search ran on a quicker network that we taught to copy the potential, which then refined the lowest. All structures are closed shells, so no path by way of radicals, or of the solid's own electrons and holes, was searched.", "structures_and_vibrations": "B3LYP-D4 in PySCF, in a C-PCM continuum of water with SMD's radii (but at least 2 Å for metals), then converged the lowest candidates, followed each saddle downhill to both its ends by relaxations in short steps, and gave the vibrations, by differences of its forces. Its basis is def2-SVP on H to F, and def2-TZVP on heavier atoms without the main groups' f functions, with diffuse functions on N, chalcogens and halogens. Every structure, vibration and energy here is from DFT or beyond. ", "energies": "Final energies are single points by PySCF, in the def2-TZVPD basis with density fitting, in SMD's continuum of water at 25 °C, with SMD18's radii for Br and I and at least 2 Å for each metal. Elements past Kr have def2's scalar-relativistic core potentials, and there is no other relativity, no spin–orbit coupling and no counterpoise correction. The second continuum is C-PCM, with 1.2 times the van der Waals radii (1.32 Å for H, and at least 2.4 Å for metals) and no surface tensions. The values in a vacuum are on the same structures. There most ions with two or more negative charges don't bind their last electrons, which only the basis holds in. CCSD(T) is a composite estimate of its basis limit in a vacuum, with ωB97M-V's solvation energy added: Hartree–Fock in quadruple zeta, MP2's correlation extrapolated from triple and quadruple zeta (both by PySCF), and Psi4's DLPNO-CCSD(T) less its local MP2 in triple zeta, with its normal cut-offs, but for a tight one on pairs and looser ones on triples. The bases are jun-cc-pV(n+d)Z for H, B to F and Al to Cl, cc-pwCVnZ for the d block, and aug-cc-pwCVnZ less its highest diffuse shell for the heavier p block, with core potentials from Cu on. The d block's outer cores and the heavier p block's d shells are correlated, and other cores are frozen. On 14 small reactions of ours, the local approximation was 0.014 eV (0.6% of their mean size) from canonical CCSD(T) on average, and at most 0.04 eV (3%), and bound every complex a little too weakly.", "charges_and_bond_orders": "Charges, Wiberg's bond orders (both in intrinsic atomic orbitals) and frontier levels are ωB97M-V's in SMD. Atoms are numbered by their lines in that point's own structure, and angles are in degrees.", "free_energies": "A free energy adds to each method's energy the zero-point and thermal terms of a rigid rotor and harmonic oscillator, with Grimme's free-rotor entropy for soft modes, at 1 mol/L. Each state is the lowest arrangement that was found for it, with no symmetry number or entropy of conformers, so values are for one bond. Changes of conformer and of hydrogen bonds, the moves of protons away from an intermediate's centre or within the reactants' and products' complexes, and a metal's uptake of water are all taken to be fast.", "barriers_and_rates": "The barrier is the largest rise in free energy along the path, from the separate reactants, their complex, or any intermediate that is reached before that rise's top. B3LYP-D4, with estimated thermal terms, judges which minima off the path are so reached. But where such a minimum seemed deep enough to raise the barrier, and its way in lay within about 30 kJ/mol of that top, ωB97M-V at 25 °C settles it for all methods. Every method's barrier is along the path that is lowest by ωB97M-V, which needn't be its own lowest. Rates are Eyring's, with no tunnelling or recrossing. The continuum is that of pure water at 25 °C at every temperature, which is a rough stand-in for a hot or concentrated bath, and its own entropy is counted in the energy. Bringing molecules together costs a gas's entropy here, so a barrier from the separate reactants probably grows too fast with temperature, by roughly 15 kJ/mol in 100 K, and these rates give no reliable activation energy."}, "known_errors": "These calculations missed their check against measurements, in every method. On 31 measured rates of molecules in water, ωB97M-V's barriers are 13 kJ/mol (17%) off on average, which is over a hundredfold in rate. It orders 49 of 53 clearly different pairs of molecules' rates rightly, but its differences are about as far off as the measured ones are large. Against 19 etch rates of Si, Ge and their compounds, each taken as one site's barrier, it's 27 kJ/mol (30%) off, and orders only 16 of 21 clear pairs rightly, so it doesn't predict selectivities. Its 22 activation energies are 30 kJ/mol (51%) too low on average. No molecule tested an oxidation, fluoride's attack on Si, or any bond of Si or Ge but Si–O, and nothing tested HfO₂, ZrO₂, a low-k film or any III–V compound but AlN. For 11 hydrolyses on phosphorus, ωB97M-V's barriers are 12 kJ/mol (12%) off on average. In our own tests, three new searches in place of the one, with an earlier and less thorough way of following them up, moved 102 barriers by 4 kJ/mol (6%) on average, 13 of them by over 10, and by at most 26. Converging and vibrating the structures again in a triple-zeta basis on every atom moved 21 smaller cases' barriers by 1.2 kJ/mol (1.4%) on average, and by at most 4. The forces leave out the grid's response. Adding it, on a finer grid, moved 34 structures' free energies by 0.3 kJ/mol on average (0.4% of a typical barrier), and by at most 3.", "separate_reactants": {"about": "The zero of every level is the cluster alone at 1 mol/L, and the etchant together with its waters at 1 mol/L, each in the continuum.", "cluster": {"centre": "P2", "centre's_charge": 2.28, "centre's_neighbours": [{"atoms": "P2–O5", "group": "O(Si), which leaves", "length_ang": 1.571, "bond_order": 0.75, "charge": -0.98, "hydrogen_bonds_accepted": 0}, {"atoms": "P2–O1", "group": "OH", "length_ang": 1.581, "bond_order": 0.79, "charge": -0.85, "hydrogen_bonds_accepted": 0, "angle_from_the_leaving_atom": 106}, {"atoms": "P2–O3", "group": "O", "length_ang": 1.468, "bond_order": 1.23, "charge": -1.06, "hydrogen_bonds_accepted": 0, "angle_from_the_leaving_atom": 115}, {"atoms": "P2–O4", "group": "OH", "length_ang": 1.585, "bond_order": 0.77, "charge": -0.85, "hydrogen_bonds_accepted": 0, "angle_from_the_leaving_atom": 101}], "highest_filled_eV": -11.441, "lowest_empty_eV": 0.511}, "etchant_with_its_waters": {"molecules": "HF + 3 H₂O", "highest_filled_eV": -11.694}}, "mechanism": "associative: the centre takes a new group, and the bond breaks afterwards", "lowest_path_found": [{"point": "the reactants' complex", "molecules": "SiH₅PO₇ + HF + 3 H₂O", "free_energy_at_25_C_kJ_per_mol": {"ωB97M-V": -14.7, "PBE0-D3(BJ)": -22.6, "r²SCAN-D4": -22.3, "LC-ωPBE-D3(BJ)": -15.4, "ωB97M-V in C-PCM": -13.5}, "energy_without_thermal_terms_by_ωB97M-V_kJ_per_mol": -71.4, "centre": "P2", "centre's_charge": 2.29, "centre's_neighbours": [{"atoms": "P2–O5", "group": "O(Si), which leaves", "length_ang": 1.572, "bond_order": 0.76, "charge": -0.98, "hydrogen_bonds_accepted": 0}, {"atoms": "P2–O1", "group": "OH", "length_ang": 1.554, "bond_order": 0.85, "charge": -0.89, "hydrogen_bonds_accepted": 0, "angle_from_the_leaving_atom": 108}, {"atoms": "P2–O3", "group": "OH", "length_ang": 1.56, "bond_order": 0.83, "charge": -0.86, "hydrogen_bonds_accepted": 0, "angle_from_the_leaving_atom": 107}, {"atoms": "P2–O4", "group": "O", "length_ang": 1.493, "bond_order": 1.08, "charge": -1.0, "hydrogen_bonds_accepted": 1, "angle_from_the_leaving_atom": 110}], "imaginary_modes_counted_as_real_per_cm": ["34i"]}, {"point": "saddle 1", "what": "Between the two ends of its descents, P2–F10 forms and H14 moves from F10 to O3.", "unstable_mode_per_cm": "187i", "that_mode_mostly_changes": ["P2–F10"], "free_energy_at_25_C_kJ_per_mol": {"ωB97M-V": 74.3, "PBE0-D3(BJ)": 79.2, "r²SCAN-D4": 70.5, "LC-ωPBE-D3(BJ)": 79.7, "ωB97M-V in C-PCM": 74.7}, "energy_without_thermal_terms_by_ωB97M-V_kJ_per_mol": 5.6, "centre": "P2", "centre's_charge": 2.28, "centre's_neighbours": [{"atoms": "P2–O5", "group": "O(Si), which leaves", "length_ang": 1.574, "bond_order": 0.79, "charge": -0.96, "hydrogen_bonds_accepted": 0}, {"atoms": "P2–O1", "group": "OH", "length_ang": 1.563, "bond_order": 0.87, "charge": -0.85, "hydrogen_bonds_accepted": 0, "angle_from_the_leaving_atom": 116}, {"atoms": "P2–O3", "group": "OH", "length_ang": 1.582, "bond_order": 0.83, "charge": -0.82, "hydrogen_bonds_accepted": 0, "angle_from_the_leaving_atom": 118}, {"atoms": "P2–O4", "group": "OH", "length_ang": 1.59, "bond_order": 0.78, "charge": -0.9, "hydrogen_bonds_accepted": 0, "angle_from_the_leaving_atom": 99}, {"atoms": "P2–F10", "group": "F", "length_ang": 2.022, "bond_order": 0.27, "charge": -0.69, "hydrogen_bonds_accepted": 1, "angle_from_the_leaving_atom": 84}], "other_changing_bonds": [{"atoms": "F10–H14", "length_ang": 1.916, "bond_order": 0.03}]}, {"point": "intermediate 1", "what": "an adduct", "molecules": "SiH₆PO₇F + 3 H₂O", "free_energy_at_25_C_kJ_per_mol": {"ωB97M-V": 55.6, "PBE0-D3(BJ)": 58.1, "r²SCAN-D4": 53.8, "LC-ωPBE-D3(BJ)": 57.8, "ωB97M-V in C-PCM": 56.6}, "energy_without_thermal_terms_by_ωB97M-V_kJ_per_mol": -13.0, "centre": "P2", "centre's_charge": 2.28, "centre's_neighbours": [{"atoms": "P2–O5", "group": "O(Si), which leaves", "length_ang": 1.648, "bond_order": 0.63, "charge": -1.01, "hydrogen_bonds_accepted": 0}, {"atoms": "P2–O1", "group": "OH", "length_ang": 1.613, "bond_order": 0.76, "charge": -0.82, "hydrogen_bonds_accepted": 1, "angle_from_the_leaving_atom": 91}, {"atoms": "P2–O3", "group": "OH", "length_ang": 1.587, "bond_order": 0.82, "charge": -0.85, "hydrogen_bonds_accepted": 0, "angle_from_the_leaving_atom": 94}, {"atoms": "P2–O4", "group": "OH", "length_ang": 1.581, "bond_order": 0.83, "charge": -0.86, "hydrogen_bonds_accepted": 0, "angle_from_the_leaving_atom": 94}, {"atoms": "P2–F10", "group": "F", "length_ang": 1.703, "bond_order": 0.49, "charge": -0.62, "hydrogen_bonds_accepted": 0, "angle_from_the_leaving_atom": 179}]}, {"point": "saddle 2", "what": "Between the two ends of its descents, P2–O5 breaks, H14 moves from O3 to O11 and H19 moves from O1 to O5.", "unstable_mode_per_cm": "161i", "that_mode_mostly_changes": ["P2–O5"], "free_energy_at_25_C_kJ_per_mol": {"ωB97M-V": 104.6, "PBE0-D3(BJ)": 99.4, "r²SCAN-D4": 90.3, "LC-ωPBE-D3(BJ)": 107.9, "ωB97M-V in C-PCM": 107.0}, "energy_without_thermal_terms_by_ωB97M-V_kJ_per_mol": 35.8, "centre": "P2", "centre's_charge": 2.27, "centre's_neighbours": [{"atoms": "P2–O5", "group": "O(Si), which leaves", "length_ang": 2.127, "bond_order": 0.27, "charge": -1.06, "hydrogen_bonds_accepted": 1}, {"atoms": "P2–O1", "group": "OH", "length_ang": 1.591, "bond_order": 0.8, "charge": -0.83, "hydrogen_bonds_accepted": 0, "angle_from_the_leaving_atom": 80}, {"atoms": "P2–O3", "group": "O", "length_ang": 1.497, "bond_order": 1.09, "charge": -1.0, "hydrogen_bonds_accepted": 1, "angle_from_the_leaving_atom": 89}, {"atoms": "P2–O4", "group": "OH", "length_ang": 1.574, "bond_order": 0.83, "charge": -0.85, "hydrogen_bonds_accepted": 0, "angle_from_the_leaving_atom": 88}, {"atoms": "P2–F10", "group": "F", "length_ang": 1.625, "bond_order": 0.56, "charge": -0.58, "hydrogen_bonds_accepted": 0, "angle_from_the_leaving_atom": 170}], "other_changing_bonds": [{"atoms": "O3–H14", "length_ang": 1.462, "bond_order": 0.21}, {"atoms": "O11–H14", "length_ang": 1.045, "bond_order": 0.61}]}, {"point": "the products' complex", "molecules": "HPO₃F⁻ + SiH₄O₄ + H₃O⁺ + 2 H₂O", "free_energy_at_25_C_kJ_per_mol": {"ωB97M-V": 4.8, "PBE0-D3(BJ)": -4.0, "r²SCAN-D4": -8.6, "LC-ωPBE-D3(BJ)": 7.8, "ωB97M-V in C-PCM": 16.7}, "energy_without_thermal_terms_by_ωB97M-V_kJ_per_mol": -67.6, "centre": "P2", "centre's_charge": 2.29, "centre's_neighbours": [{"atoms": "P2–O5", "group": "OH(Si), which leaves", "length_ang": 3.533, "bond_order": 0, "charge": -0.91, "hydrogen_bonds_accepted": 1}, {"atoms": "P2–O1", "group": "O", "length_ang": 1.491, "bond_order": 1.1, "charge": -1.05, "hydrogen_bonds_accepted": 1}, {"atoms": "P2–O3", "group": "O", "length_ang": 1.495, "bond_order": 1.08, "charge": -1.04, "hydrogen_bonds_accepted": 1}, {"atoms": "P2–O4", "group": "OH", "length_ang": 1.589, "bond_order": 0.76, "charge": -0.86, "hydrogen_bonds_accepted": 1}, {"atoms": "P2–F10", "group": "F", "length_ang": 1.592, "bond_order": 0.6, "charge": -0.55, "hydrogen_bonds_accepted": 0}]}], "barrier": {"at_25_C_kJ_per_mol": {"ωB97M-V": 119.3, "PBE0-D3(BJ)": 122.0, "r²SCAN-D4": 112.6, "LC-ωPBE-D3(BJ)": 123.3, "ωB97M-V in C-PCM": 120.5}, "range_over_the_methods_kJ_per_mol": 10.7, "that_range_as_percent_of_ωB97M-V's_barrier": 9, "by_ωB97M-V_it_runs": "from the reactants' complex to saddle 2", "its_parts_by_ωB97M-V_kJ_per_mol": {"energy_in_a_vacuum": 87.6, "the_continuum": 19.6, "zero_point_energy": 6.3, "thermal_enthalpy": -4.4, "minus_T_times_entropy": 10.3}, "the_same_rise_by_the_structures'_B3LYP-D4_kJ_per_mol": 134.0}, "rates": [{"celsius": 25, "barrier_by_ωB97M-V_kJ_per_mol": 119.3, "log10_of_the_rate_per_second_with_1_mol_per_L_of_etchant": {"ωB97M-V": -8.1, "PBE0-D3(BJ)": -8.6, "r²SCAN-D4": -6.9, "LC-ωPBE-D3(BJ)": -8.8, "ωB97M-V in C-PCM": -8.3}, "log10_of_the_dilute_rate_constant_from_the_separate_reactants_by_ωB97M-V_L_per_mol_s": -5.5}, {"celsius": 80, "barrier_by_ωB97M-V_kJ_per_mol": 120.8, "log10_of_the_rate_per_second_with_1_mol_per_L_of_etchant": {"ωB97M-V": -5.0, "PBE0-D3(BJ)": -5.4, "r²SCAN-D4": -4.0, "LC-ωPBE-D3(BJ)": -5.6, "ωB97M-V in C-PCM": -5.2}}], "another_path": {"mechanism": "associative: the centre takes a new group, and the bond breaks afterwards", "points": ["the reactants' complex", {"point": "saddle 3", "what": "Between the two ends of its descents, P2–F10 forms and H14 moves from F10 to O3.", "unstable_mode_per_cm": "178i", "that_mode_mostly_changes": ["P2–F10"], "free_energy_at_25_C_kJ_per_mol": {"ωB97M-V": 90.0, "PBE0-D3(BJ)": 88.5, "r²SCAN-D4": 80.4, "LC-ωPBE-D3(BJ)": 92.2, "ωB97M-V in C-PCM": 97.6}, "energy_without_thermal_terms_by_ωB97M-V_kJ_per_mol": 22.5, "centre": "P2", "centre's_charge": 2.24, "centre's_neighbours": [{"atoms": "P2–O5", "group": "O(Si), which leaves", "length_ang": 1.639, "bond_order": 0.66, "charge": -1.0, "hydrogen_bonds_accepted": 0}, {"atoms": "P2–O1", "group": "O", "length_ang": 1.507, "bond_order": 1.05, "charge": -1.0, "hydrogen_bonds_accepted": 2, "angle_from_the_leaving_atom": 102}, {"atoms": "P2–O3", "group": "OH", "length_ang": 1.588, "bond_order": 0.81, "charge": -0.83, "hydrogen_bonds_accepted": 0, "angle_from_the_leaving_atom": 93}, {"atoms": "P2–O4", "group": "OH", "length_ang": 1.598, "bond_order": 0.78, "charge": -0.83, "hydrogen_bonds_accepted": 0, "angle_from_the_leaving_atom": 97}, {"atoms": "P2–F10", "group": "F", "length_ang": 2.063, "bond_order": 0.25, "charge": -0.69, "hydrogen_bonds_accepted": 1, "angle_from_the_leaving_atom": 170}], "other_changing_bonds": [{"atoms": "F10–H14", "length_ang": 1.927, "bond_order": 0.03}]}, {"point": "intermediate 2", "what": "an adduct", "molecules": "SiH₅PO₇F⁻ + H₃O⁺ + 2 H₂O", "free_energy_at_25_C_kJ_per_mol": {"ωB97M-V": 83.0, "PBE0-D3(BJ)": 78.9, "r²SCAN-D4": 74.6, "LC-ωPBE-D3(BJ)": 82.7, "ωB97M-V in C-PCM": 91.5}, "energy_without_thermal_terms_by_ωB97M-V_kJ_per_mol": 11.8, "centre": "P2", "centre's_charge": 2.25, "centre's_neighbours": [{"atoms": "P2–O5", "group": "O(Si), which leaves", "length_ang": 1.745, "bond_order": 0.55, "charge": -1.02, "hydrogen_bonds_accepted": 0}, {"atoms": "P2–O1", "group": "O", "length_ang": 1.525, "bond_order": 0.99, "charge": -1.01, "hydrogen_bonds_accepted": 2, "angle_from_the_leaving_atom": 96}, {"atoms": "P2–O3", "group": "OH", "length_ang": 1.61, "bond_order": 0.78, "charge": -0.84, "hydrogen_bonds_accepted": 0, "angle_from_the_leaving_atom": 89}, {"atoms": "P2–O4", "group": "OH", "length_ang": 1.625, "bond_order": 0.74, "charge": -0.82, "hydrogen_bonds_accepted": 1, "angle_from_the_leaving_atom": 89}, {"atoms": "P2–F10", "group": "F", "length_ang": 1.693, "bond_order": 0.49, "charge": -0.62, "hydrogen_bonds_accepted": 0, "angle_from_the_leaving_atom": 170}]}, {"point": "saddle 4", "what": "Between the two ends of its descents, P2–O5 breaks and H19 moves from O1 to O5.", "unstable_mode_per_cm": "168i", "that_mode_mostly_changes": ["P2–O5"], "free_energy_at_25_C_kJ_per_mol": {"ωB97M-V": 109.5, "PBE0-D3(BJ)": 104.5, "r²SCAN-D4": 94.7, "LC-ωPBE-D3(BJ)": 113.3, "ωB97M-V in C-PCM": 115.9}, "energy_without_thermal_terms_by_ωB97M-V_kJ_per_mol": 36.9, "centre": "P2", "centre's_charge": 2.27, "centre's_neighbours": [{"atoms": "P2–O5", "group": "O(Si), which leaves", "length_ang": 2.128, "bond_order": 0.27, "charge": -1.06, "hydrogen_bonds_accepted": 1}, {"atoms": "P2–O1", "group": "OH", "length_ang": 1.591, "bond_order": 0.8, "charge": -0.83, "hydrogen_bonds_accepted": 0, "angle_from_the_leaving_atom": 81}, {"atoms": "P2–O3", "group": "O", "length_ang": 1.496, "bond_order": 1.09, "charge": -1.01, "hydrogen_bonds_accepted": 1, "angle_from_the_leaving_atom": 89}, {"atoms": "P2–O4", "group": "OH", "length_ang": 1.576, "bond_order": 0.83, "charge": -0.84, "hydrogen_bonds_accepted": 0, "angle_from_the_leaving_atom": 88}, {"atoms": "P2–F10", "group": "F", "length_ang": 1.628, "bond_order": 0.55, "charge": -0.58, "hydrogen_bonds_accepted": 0, "angle_from_the_leaving_atom": 170}]}, "the products' complex"], "barrier_at_25_C_kJ_per_mol": {"ωB97M-V": 124.2, "PBE0-D3(BJ)": 127.2, "r²SCAN-D4": 117.0, "LC-ωPBE-D3(BJ)": 128.7, "ωB97M-V in C-PCM": 129.3}}, "net_reaction": {"about": "That bond's reaction with the neutral reagent, between separate molecules in the continuum with no explicit water, each at 1 mol/L but for water, which is pure. Against eight measured equilibria, ωB97M-V's net reactions are 28 kJ/mol (109%) too favourable for the four in which HF replaces a borate's OH, and 6 (47%) off on average for the rest. Against the NBS tables (Wagman et al., J. Phys. Chem. Ref. Data 11, Suppl. 2, 1982), ωB97M-V in SMD hydrates a lone HF 14 kJ/mol (43%) too weakly, and a water 4 kJ/mol (16%) too strongly, which by itself makes the side with HF too high.", "smiles": "F + O=P(O)(O)O[Si](O)(O)O >> O=P(O)(O)F + O[Si](O)(O)O", "free_energy_at_25_C_kJ_per_mol": {"ωB97M-V": -16.0, "PBE0-D3(BJ)": -13.6, "r²SCAN-D4": -19.7, "LC-ωPBE-D3(BJ)": -12.0, "CCSD(T)": -13.4, "ωB97M-V in C-PCM": -10.0}, "energy_without_thermal_terms_by_ωB97M-V_kJ_per_mol": -3.5}, "starts_in_the_search": 9469, "series": ["PO(OH)₂ bound to a bridge, in which what changes is the group that leaves", "PO(OH)₂–OSi(OH)₃ with each etchant"], "structures_ang": {"the separate cluster": ["O -0.582 2.115 -0.240", "P 0.172 1.199 -1.285", "O 1.062 1.993 -2.139", "O -0.923 0.339 -2.044", "O 0.894 0.078 -0.455", "Si 0.481 -0.945 0.788", "O 0.092 -2.417 0.239", "O -0.746 -0.121 1.479", "O 1.769 -1.212 1.728", "H -0.997 1.615 0.496", "H -1.496 0.835 -2.657", "H -0.673 -2.530 -0.346", "H -1.244 -0.471 2.234", "H 2.190 -0.479 2.203"], "the reactants' complex": ["O 0.373 1.754 -0.136", "P -1.008 1.134 0.215", "O -2.024 1.751 -0.796", "O -1.470 1.359 1.617", "O -0.935 -0.407 -0.084", "Si -0.019 -1.539 -0.893", "O 0.116 -1.109 -2.449", "O 1.445 -1.648 -0.217", "O -0.771 -2.974 -0.706", "F -0.875 -0.193 3.394", "O -1.386 1.047 -3.249", "O 2.300 1.385 1.460", "O 1.553 -1.060 2.414", "H -1.832 1.548 -1.766", "H -1.136 0.452 2.666", "H -0.402 -0.344 -2.797", "H 1.517 -1.525 0.764", "H -1.629 -3.119 -1.131", "H -0.888 1.724 -3.738", "H -2.136 0.813 -3.821", "H 3.138 1.312 0.978", "H 1.168 1.595 0.517", "H 2.149 0.494 1.866", "H 2.061 -1.583 3.053", "H 0.691 -0.864 2.840"], "saddle 1": ["O 0.471 -1.837 -0.134", "P 0.176 -1.028 -1.438", "O 0.745 -1.479 -2.844", "O -1.282 -1.581 -1.745", "O -0.169 0.494 -1.234", "Si 0.474 1.815 -0.438", "O 0.634 1.450 1.136", "O 1.902 2.219 -1.100", "O -0.595 3.029 -0.587", "F 2.091 -0.409 -1.241", "O 2.071 -0.933 1.704", "O -2.978 -0.957 0.165", "O -1.512 0.266 2.211", "H 1.691 -1.254 -2.915", "H 1.774 -0.001 1.625", "H -1.943 -1.378 -1.012", "H 2.408 1.405 -1.309", "H -0.831 3.363 -1.466", "H 1.217 -1.521 0.479", "H -0.160 1.061 1.596", "H 3.022 -0.911 1.514", "H -3.422 -1.726 0.555", "H -2.478 -0.544 0.908", "H -2.079 0.867 2.721", "H -1.227 -0.410 2.849"], "intermediate 1": ["O 1.904 -0.174 -1.206", "P 0.825 -1.296 -0.780", "O 1.148 -2.278 0.425", "O -0.425 -1.562 -1.709", "O 0.031 -0.207 0.167", "Si -0.201 1.170 0.983", "O 0.675 2.437 0.467", "O -1.817 1.426 0.748", "O 0.162 0.981 2.559", "F 1.678 -2.394 -1.762", "O -2.664 -0.259 -1.269", "O 0.998 2.371 -2.211", "O 0.318 -1.719 2.936", "H 0.798 -1.997 1.314", "H -1.254 -1.028 -1.491", "H 0.745 2.558 -0.516", "H -2.221 2.257 1.037", "H 0.201 0.044 2.867", "H 2.596 -0.531 -1.789", "H -2.924 0.238 -2.061", "H -2.494 0.422 -0.579", "H 1.308 1.448 -2.132", "H 0.177 2.318 -2.726", "H 0.959 -2.071 3.575", "H -0.523 -2.155 3.152"], "saddle 2": ["O 0.534 -2.083 1.974", "P 0.746 -0.515 2.142", "O -0.405 0.442 2.140", "O 2.226 -0.007 1.975", "O 0.609 -0.629 0.023", "Si 1.340 0.154 -1.151", "O 2.852 0.477 -0.550", "O 1.420 -0.599 -2.602", "O 0.527 1.563 -1.452", "F 0.927 -0.689 3.748", "O -1.374 1.893 0.341", "O -1.814 -1.666 -0.652", "O -3.341 0.525 -0.491", "H -0.962 1.285 1.084", "H 2.553 0.212 1.059", "H 3.418 1.174 -0.916", "H 1.936 -1.416 -2.679", "H 0.682 2.083 -2.256", "H 0.488 -2.304 1.026", "H -2.209 1.392 -0.019", "H -0.701 1.897 -0.402", "H -2.021 -2.324 0.029", "H -0.930 -1.293 -0.391", "H -2.862 -0.345 -0.597", "H -3.641 0.772 -1.380"], "the products' complex": ["O -2.002 -0.406 1.396", "P -0.858 -0.106 2.304", "O 0.102 -1.185 2.689", "O -0.041 1.161 1.800", "O -1.438 -0.296 -1.176", "Si -0.780 1.098 -1.709", "O 0.803 0.961 -2.054", "O -1.431 1.581 -3.123", "O -1.043 2.172 -0.473", "F -1.475 0.434 3.669", "O 1.647 -1.947 0.789", "O 0.158 -2.544 -1.185", "O 2.271 0.524 0.238", "H 1.027 -1.727 1.578", "H -0.478 1.666 1.059", "H 1.417 0.813 -1.296", "H -2.395 1.634 -3.206", "H -0.813 3.105 -0.612", "H -1.725 -0.356 -0.218", "H 2.029 -1.047 0.529", "H 1.040 -2.238 0.000", "H -0.471 -1.786 -1.256", "H -0.393 -3.330 -1.038", "H 1.692 0.920 0.922", "H 3.156 0.898 0.374"], "saddle 3": ["O 1.419 0.272 0.432", "P 0.501 -0.460 1.376", "O 0.919 -0.690 2.890", "O -0.532 -1.520 0.774", "O -0.602 0.690 1.755", "Si -1.082 2.037 0.945", "O 0.222 2.783 0.318", "O -1.937 2.998 1.936", "O -2.068 1.634 -0.304", "F 1.736 -2.096 1.145", "O -1.154 0.141 -2.501", "O 1.299 -0.451 -2.000", "O 1.687 -2.886 -1.330", "H 1.567 -1.419 2.941", "H -1.446 -1.185 0.790", "H 0.966 2.155 0.196", "H -1.558 3.280 2.782", "H -2.960 1.302 -0.115", "H 0.936 -3.485 -1.457", "H -1.265 0.683 -3.297", "H -1.477 0.700 -1.757", "H 0.327 -0.243 -2.254", "H 1.402 -0.096 -1.040", "H 1.402 -1.468 -1.871", "H 1.701 -2.674 -0.353"], "intermediate 2": ["O 1.535 0.345 0.391", "P 0.922 -0.513 1.493", "O 1.272 -0.248 3.042", "O 0.010 -1.807 1.124", "O -0.537 0.426 1.684", "Si -1.174 1.652 0.828", "O 0.014 2.593 0.217", "O -2.214 2.511 1.748", "O -2.057 1.124 -0.460", "F 2.216 -1.605 1.509", "O -0.804 0.564 -2.842", "O 1.354 -0.516 -1.979", "O 0.677 -2.938 -1.379", "H 0.632 0.368 3.436", "H -0.931 -1.566 1.090", "H 0.828 2.047 0.129", "H -1.928 2.816 2.622", "H -2.832 0.562 -0.308", "H 0.452 -2.739 -0.444", "H -0.657 1.397 -3.318", "H -1.302 0.810 -2.025", "H 0.510 -0.069 -2.361", "H 1.473 -0.140 -1.019", "H 1.130 -1.502 -1.839", "H 1.412 -3.571 -1.338"], "saddle 4": ["O -2.520 -1.395 0.625", "P -1.824 -0.190 1.397", "O -0.491 -0.330 2.062", "O -2.453 1.233 1.142", "O -0.835 -0.009 -0.479", "Si -0.151 1.285 -1.111", "O 1.247 1.812 -0.401", "O 0.334 1.094 -2.662", "O -1.304 2.467 -0.912", "F -2.788 -0.433 2.686", "O 1.485 -1.684 1.235", "O 0.452 -2.299 -1.024", "O 3.205 0.060 0.459", "H 0.693 -1.121 1.590", "H -2.109 1.772 0.379", "H 1.163 2.300 0.434", "H -0.249 0.617 -3.272", "H -1.083 3.408 -0.984", "H -2.202 -1.430 -0.295", "H 2.217 -1.020 0.957", "H 1.131 -2.076 0.356", "H -0.100 -1.472 -0.933", "H -0.175 -3.038 -1.031", "H 3.764 -0.267 -0.263", "H 2.595 0.716 0.046"]}, "run_times": ["search by a learned potential (OrbMol-v2) plus a model of solvation (25 atoms): 623 s on 32 vCPUs (Intel Xeon).", "convergence of saddles, with the descents to their ends, by B3LYP-D4 in C-PCM water, in PySCF, 4 runs (25 atoms): 601 to 704 s each on 8 vCPUs (AMD EPYC).", "relaxation of the lowest candidates by B3LYP-D4 in C-PCM water, in PySCF, 6 runs (14 to 25 atoms): 173 to 515 s each on 8 vCPUs (AMD EPYC, Intel Xeon).", "vibrations by B3LYP-D4 in C-PCM water, in PySCF, 10 runs (14 to 25 atoms): 196 to 1,126 s each on 16 vCPUs (AMD EPYC, Intel Xeon).", "def2-TZVPD single points in PySCF, in four functionals in SMD water, and in ωB97M-V also in C-PCM and a vacuum, 14 runs (2 to 25 atoms): 11 to 1,190 s each on 4 vCPUs (AMD EPYC, Intel Xeon).", "search by a learned potential (OrbMol-v2) plus a model of solvation, 2 runs (11 to 14 atoms): 189 to 238 s each on 16 vCPUs (AMD EPYC).", "relaxation of the lowest candidates by B3LYP-D4 in C-PCM water, in PySCF, 4 runs (2 to 11 atoms): 12 to 117 s each on 4 vCPUs (AMD EPYC).", "vibrations by B3LYP-D4 in C-PCM water, in PySCF, 4 runs (2 to 11 atoms): 7 to 113 s each on 4 vCPUs (AMD EPYC).", "search by a learned potential (OrbMol-v2) plus a model of solvation, 3 runs (2 to 9 atoms): 11 to 208 s each on 4 vCPUs (AMD EPYC)."]}